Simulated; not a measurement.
{"step": "Mo(NH3)(PF3)3* → Mo(NH2)(PF3)3* + H*", "face": "β-Mo₂N(001)", "about": "Part of a network of reactions for the thermal atomic layer deposition of Mo2N on itself. The slab was cut from the crystal at rev-vdW-DF2's lattice (a = 4.244, c = 7.987 Å), and is 10.3 Å thick, with its lowest 67% of atoms held and Mo and N outermost. In rev-vdW-DF2 it had the lowest surface energy of 12 endings with the film's own formula, of 8 low-index faces that aren't polar, each in its smallest cell. In rev-vdW-DF2's tests of this slab with Cl, CO and an adatom, a finer k-mesh than the energies' moved an energy of adsorption by up to 0.03 eV (1.3%), a wider cell (where the site was the same) by 0.01 eV (0.4%), and more held layers by 0.01 eV (0.6%), where the percentages are of those energies' mean size. In rev-vdW-DF2 3.5% of the bulk crystal's phonon modes are imaginary, down to 125i cm⁻¹, so it may distort, though this slab didn't. By that functional's static energies this ending would take up more N wherever the film is stable, so a lone fragment here binds to a face that would probably be partly covered. Vibrations are taken on a rigid slab, so by the reduced mass the stretch of a bond to one of its N, other than H's, can be a quarter or more too low. The film is taken to be this form of the crystal, though it may grow in another, or be amorphous.", "method": "Plane-wave PAW DFT in our DFT code. rev-vdW-DF2 made the structures and vibrations, from starts that learned potentials proposed, and r²SCAN+rVV10, optB88-vdW and RPBE are single points on those structures. optB88-vdW is close kin to rev-vdW-DF2, so their agreement shows little, and RPBE has no dispersion, so it binds large fragments too weakly. A star marks what is adsorbed. Each fragment is alone in its cell on a clean face, where a film that grows is crowded and rough. Energies are electronic, with no zero-point energy unless they say so. The slab is Mo108N54, with its lowest 108 atoms held, in a cell of 1.62 nm² by 27.5 Å, with a dipole correction. Its k-mesh is 2×2 shifted for structures and 2×2 shifted for energies, which are extrapolated from a Gaussian smearing of 0.2 eV. Each energy had a search for lower electronic states. rev-vdW-DF2's also tested for a magnet, and the other methods have spin only where it found one. Wavenumbers are with the slab held still, so by the reduced mass the stretch of a bond to one of its atoms is too low, by up to about half where that atom is much the lighter. Reactants and products are each at their lowest found, and apart, from runs that aren't among those timed here. Atoms count as bonded within 1.22 times the sum of their covalent radii plus 0.1 Å, and hollows of different stacking aren't told apart.", "search": "The learned potential PET-MAD began 18 scans and 40 guesses with the bonds half made, and refined the lowest, which it also tried at 24 other places. Another learned potential climbed from 32 copies of the lowest tops. DFT tried 1 of the lowest paths, and a lower one may exist. Moves between sites and conformers are taken to be faster than the step. One calculator jumped between all these structures, which is the likely cause of any warning on its trajectory's energy.", "known_errors": ["Against 15 barriers of small molecules on Ru, Rh, Ir and NiAl, derived from measurements (three are those of functionals that match molecular beams, one of them RPBE), the mean absolute error was 0.41 eV (46% of the mean size) in rev-vdW-DF2, 0.50 (55%) in r²SCAN+rVV10, 0.35 (39%) in optB88-vdW and 0.16 (18%) in RPBE. On average rev-vdW-DF2 put the 7 from the gas 0.56 eV (77%) too low, the 5 splittings on the surface 0.29 eV (31%) too low and the 3 recombinations 0.28 eV (22%) too high. In rev-vdW-DF2, 29 differences between them of over 0.2 eV (0.87 on average) were 58% off, and 86% had the right sign. So rev-vdW-DF2 missed our pass mark (0.2 eV and 25%, with differences under 50% off and 85% right in sign). RPBE met it. Trends between faces are barely tested. No measured case had a halogen, a precursor or a large ligand, or was on Mo or a silicide.", "In all 26 whole reactions that were checked against tabulated enthalpies (of metal halides, carbonyls and RuO₄), all four methods put the way from the gaseous precursor to the film too far uphill, by a mean 1.6 to 1.9 eV a molecule (47% to 57% of the mean size). Their spread doesn't show this error, and how it's shared among the steps is unknown.", "A random 162 steps were searched again on PET-MAD alone, about three times as hard and from another seed. In rev-vdW-DF2 its top was over 0.1 eV lower (about 14% of a typical barrier) in 24, and that much higher in 11. Only 10 of the lower ones were converged saddles that lead to the products, and those were at most 0.5 eV lower.", "As a test of the program alone, VASP made r²SCAN+rVV10 single points on the same structures for 1099 steps of smaller fragments without spin. Its barriers differed from our DFT code's by a mean 0.004 eV (0.6% of their mean size), and by at most 0.03."], "outcome": "On the lowest proposed path DFT couldn't converge this step's saddle, so the barrier is only an estimate, which may be too high or too low. The top is no stationary point: DFT relaxed it with its reacting coordinates held where PET-MAD's path was highest, and with springs on any other bond within the adsorbate that was about to part. Its distances from the slab were held too, as a first relaxation slid away from that point or was otherwise unsound. ", "reaction_energy_eV": {"rev-vdW-DF2": -1.31, "r²SCAN+rVV10": -1.28, "optB88-vdW": -1.23, "RPBE": -1.12, "range": "0.19 eV, 15% of their mean size (0.08 eV without RPBE)", "signs": "agree"}, "in_rev-vdW-DF2": {"apart": {"Mo(NH3)(PF3)3*": "Mo to 4 Mo; F to 1 Mo (×2); P to 1 Mo", "Mo(NH2)(PF3)3*": "Mo to 4 Mo; F to 1 Mo (×2); P to 1 Mo; N to 1 Mo", "H*": "H to 4 Mo"}, "at_the_top": {"bonds_to_the_slab_Å": {"Mo1–Mo(s)": [2.67, 2.91, 2.92, 3.19], "P11–Mo(s)": [2.8], "F12–Mo(s)": [2.4], "N14–Mo(s)": [2.28], "H16–Mo(s)": [1.9]}, "own_bonds_Å": {"Mo1–P3": 2.28, "F2–P3": 1.61, "P3–F4": 1.59, "P3–F5": 1.61, "Mo1–P7": 2.29, "F6–P7": 1.59, "P7–F8": 1.62, "P7–F9": 1.61, "Mo1–P11": 2.29, "F10–P11": 1.64, "P11–F12": 1.7, "P11–F13": 1.6, "Mo1–N14": 2.38}, "bader_charge_e": -0.98, "bader_charges_e": {"Mo1": 0.56, "F2": -0.81, "P3": 2.06, "F4": -0.79, "F5": -0.82, "F6": -0.79, "P7": 2.04, "F8": -0.81, "F9": -0.81, "F10": -0.81, "P11": 1.82, "F12": -0.8, "F13": -0.78, "N14": -1.07}, "work_function_eV": {"clean": 4.16, "with_it": 4.92}, "d_band_centre_of_the_bonded_atoms_when_clean_eV": -0.32, "largest_move_of_a_slab_atom_Å": 0.17, "wavenumbers_cm-1": "1220i 34 35 41 46 47 55 77 97 98 101 114 129 182 188 197 210 227 229 244 265 276 303 305 310 323 341 357 367 382 418 479 483 488 490 520 651 653 717 728 731 740 756 780 828 945 1176 1430 1512 3348 3440", "structure_Å": "Mo1 0.00 0.00 1.74; F2 -1.66 -2.58 3.18; P3 -0.21 -1.88 3.03; F4 0.11 -1.84 4.58; F5 0.62 -3.22 2.77; F6 0.58 1.82 4.55; P7 0.13 1.89 3.03; F8 -1.20 2.78 3.31; F9 1.10 3.13 2.69; F10 3.30 1.01 2.26; P11 2.18 -0.18 2.41; F12 3.31 -1.39 2.00; F13 2.53 -0.40 3.95; N14 -2.35 0.28 1.97; H15 -2.67 -0.44 2.63; H16 -3.51 0.35 1.26; H17 -2.47 1.21 2.40; Mo(s) 1.68 -0.02 -0.34; Mo(s) -2.46 0.01 -0.29; Mo(s) -0.40 -2.11 -0.23; Mo(s) -0.34 2.10 -0.24; Mo(s) 3.87 -2.08 -0.23"}}, "notes": ["Whatever has over nine atoms other than H is in a wider cell than the rest. Each energy is taken against its own cell's clean slab."], "run_times": ["a search for a fragment's poses with the learned potential PET-MAD (179 atoms): 3,857 s on 16 vCPUs (Intel Xeon).", "a search for a step's saddles with the learned potential PET-MAD (179 atoms): 3,256 s on 16 vCPUs (AMD EPYC).", "rev-vdW-DF2 search for a saddle and its ends in our DFT code, with the learned potential PET-MAD choosing the steps, 2 runs (179 atoms): 3,991 to 30,248 s each on 16 vCPUs (AMD EPYC, Intel Xeon).", "rev-vdW-DF2 relaxation of a slab in our DFT code (162 atoms): 446 s on 16 vCPUs (Intel Xeon).", "rev-vdW-DF2 single point on a slab in our DFT code, with a search for lower electronic states, 3 runs (162 to 179 atoms): 73 to 807 s each on 16 vCPUs (AMD EPYC, Intel Xeon).", "r²SCAN+rVV10 single point on a slab in our DFT code, with a search for lower electronic states, 2 runs (162 to 179 atoms): 229 to 535 s each on 16 vCPUs (AMD EPYC, Intel Xeon).", "optB88-vdW single point on a slab in our DFT code, with a search for lower electronic states, 2 runs (162 to 179 atoms): 88 to 322 s each on 16 vCPUs (Intel Xeon).", "RPBE single point on a slab in our DFT code, with a search for lower electronic states, 2 runs (162 to 179 atoms): 68 to 173 s each on 16 vCPUs (AMD EPYC, Intel Xeon).", "searches for saddles and their ends with a learned potential, and not DFT (179 atoms): 29 s on one shared H100.", "rev-vdW-DF2 relaxation of a held top in our DFT code, with the learned potential PET-MAD choosing the steps (179 atoms): 547 s on 16 vCPUs (AMD EPYC).", "rev-vdW-DF2 force constants of an adsorbate by finite differences in our DFT code, 3 runs (179 atoms): 1,698 to 3,910 s each on 16 vCPUs (AMD EPYC, Intel Xeon)."]}